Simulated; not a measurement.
{"formula": "C22H20N2O18U2", "space_group": "P-1", "property": "effective masses", "method": {"name": "r²SCAN+rVV10 without spin–orbit coupling or phonons, as the bare bands' conductivity masses, averaged over each edge's carriers at 300 K", "program": "The DFT code and BoltzTraP2 26.3.1"}, "notes": ["A carrier's mass is the harmonic mean over directions.", "The distance to the next band is the least at one k-point, among the states within 0.1 eV of the edge.", "A density-of-states mass gives the effective density of states at 300 K, and can lie under the conductivity mass where a band isn't parabolic.", "Values are capped at 50 mₑ. A heavier mass is only rough, and the interpolation's noise can make it far too light.", "In reality an actinide's 5f bands are much changed by spin–orbit coupling and by correlation, which are left out, so the figures for any edge that is made of them are only a rough guide.", "Coordinates of k are in the reciprocal axes of the conventional cell.", "The remaining notes are on the crystal's structure and ground state.", "The gap in r²SCAN+rVV10 is typically 20 to 30% too narrow, by our tests.", "With spin–orbit coupling a gap in r²SCAN+rVV10 is usually too narrow, so it needn't be nearer the real one than the gap without."], "caution": "Some of these results are doubtful; see the notes after them.", "structure": {"cell": {"a": 7.123, "b": 8.565, "c": 11.182, "alpha": 97.7, "beta": 98.05, "gamma": 107.88}, "sites": [["N", "2i", 0.1176, 0.128, 0.3622], ["H", "2i", -0.0031, 0.1567, 0.3229], ["H", "2i", 0.0031, 0.6425, 0.7807], ["H", "2i", 0.0745, 0.2143, 0.5333], ["H", "2i", 0.0878, 0.6317, 0.9324], ["H", "2i", 0.1649, 0.0405, 0.1922], ["H", "2i", 0.1715, 0.5737, 0.4244], ["H", "2i", 0.351, 0.1327, 0.6415], ["H", "2i", 0.4137, 0.4692, 0.6739], ["H", "2i", 0.4397, 0.9459, 0.2814], ["H", "2i", 0.5001, 0.6811, 0.7466], ["U", "2i", 0.3754, 0.2535, 0.9525], ["C", "2i", 0.0839, 0.3612, 0.7519], ["C", "2i", 0.1381, 0.6588, 0.8468], ["C", "2i", 0.1651, 0.1564, 0.4854], ["C", "2i", 0.2147, 0.056, 0.2901], ["C", "2i", 0.2425, 0.5333, 0.8077], ["C", "2i", 0.2585, 0.6237, 0.5983], ["C", "2i", 0.2749, 0.838, 0.874], ["C", "2i", 0.3174, 0.1089, 0.5421], ["C", "2i", 0.3657, 0.5747, 0.7046], ["C", "2i", 0.3682, 0.0064, 0.3429], ["C", "2i", 0.4207, 0.0294, 0.4709], ["O", "2i", 0.0621, 0.6529, 0.3284], ["O", "2i", 0.1243, 0.2376, 0.7867], ["O", "2i", 0.1928, 0.74, 0.6106], ["O", "2i", 0.2025, 0.9535, 0.8649], ["O", "2i", 0.2019, 0.2465, 0.0541], ["O", "2i", 0.2459, 0.5335, 0.49], ["O", "2i", 0.3701, 0.5176, 0.9093], ["O", "2i", 0.4508, 0.7485, 0.1484], ["O", "2i", 0.4617, 0.8647, 0.9072]], "relaxed_in": "r²SCAN+rVV10", "starting_structure": "a measured one from the Crystallography Open Database"}, "values": {"electron_mass_mₑ": 21, "electron_masses_by_direction_mₑ": {"at 6° from a": 9.3, "at 12° from the normal to the ac plane": 28, "normal to the ab plane": "over 50"}, "electron_density_of_states_mass_mₑ": 9.4, "effective_density_of_conduction_states_at_300_K_per_cm3": 7.2e+20, "conduction_bottom_at": "zone-boundary point k = (0, 0.5, 0)", "distance_to_the_next_conduction_band_eV": 0.04, "hole_mass_mₑ": 8.1, "hole_masses_by_direction_mₑ": {"at 9° from b": 4.2, "at 17° from [111]": 9.1, "at 20° from [10−1]": 39}, "hole_density_of_states_mass_mₑ": 8.2, "effective_density_of_valence_states_at_300_K_per_cm3": 5.8e+20, "valence_top_at": "zone-boundary point k = (0.5, 0, 0)", "distance_to_the_next_valence_band_eV": 0.06}, "ground_state": {"method": "r²SCAN+rVV10", "program": "dft", "energy_above_hull_meV_per_atom": 169, "magnetic_order": "none"}, "notes_on_the_results": {"notes": ["Electrons, whose edge lies at the zone-boundary point k = (0, 0.5, 0): 9.29 mₑ at 6° from a, 28.1 at 12° from the normal to the ac plane and 1100 normal to the ab plane, with a harmonic mean of 20.8. Their density-of-states mass, with all bands and valleys, is 9.37 mₑ. At the edge's own wavevector, the next band lies 0.13 eV higher. Among the states within 0.1 eV of the edge, that vertical distance falls to about 0.04 eV.", "HSE06 puts the valence top at zone-boundary point k = (0.5, 0, −0.5), so the holes' masses may differ from these."], "on_the_method": {"known_error": "We have no test on bands as narrow as its electrons' and holes', whose masses depend strongly on the functional, and whose real carriers often hop as small polarons."}}, "run_times": {"this_property": ["r²SCAN+rVV10 single point with band energies, 5 runs (64 atoms, 18 k-points): from 44 s (bands at 1 k-point) to 2.8 min (bands at 320 k-points) on 16 vCPUs (AMD EPYC), summing to 9.8 min.", "BoltzTraP2, band interpolation and Boltzmann transport (64 atoms, 11 bands, 307 irreducible k-points): 5 s on 4 vCPUs (AMD EPYC).", "Together these used 2.6 vCPU-hours."]}}